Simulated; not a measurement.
{"formula": "Cs2Hg2UBr6", "space_group": "C2/m", "property": "effective masses", "method": {"name": "r²SCAN+rVV10 without spin–orbit coupling or phonons, as the bare bands' conductivity masses, averaged over each edge's carriers at 300 K", "program": "The DFT code and BoltzTraP2 26.3.1"}, "notes": ["A carrier's mass is the harmonic mean over directions.", "The distance to the next band is the least at one k-point, among the states within 0.1 eV of the edge.", "A density-of-states mass is that of one band with both spins which would hold as many carriers.", "The moments are held in their order, which a real crystal may have lost at 300 K. Another order, even of nearly the same energy, can halve or double a heavy mass.", "Values are capped at 50 mₑ. A heavier mass is only rough, and the interpolation's noise can make it far too light.", "In reality an actinide's 5f bands are much changed by spin–orbit coupling and by correlation, which are left out, so the figures for any edge that is made of them are only a rough guide.", "Coordinates of k are in the reciprocal axes of the conventional cell.", "The remaining notes are on the crystal's structure and ground state.", "A partly filled 5f shell has several states in r²SCAN, and a calculation can end in one that is up to 0.1 eV per atom above the lowest, with another gap and another ranking of the magnetic orders.", "The ground state's moments on uranium are the spins alone, without the orbital moments that spin–orbit coupling brings. The real moments on uranium, and their order, may be quite different, or they may vanish.", "r²SCAN puts the filled 5f levels of uranium too high and the empty ones too low, so the real gap may be much wider than r²SCAN's, as it was by 1.5 to 2 eV in our tests of three dioxides.", "With spin–orbit coupling a gap in r²SCAN+rVV10 is usually too narrow, so it needn't be nearer the real one than the gap without.", "r²SCAN+rVV10 can choose the wrong magnetic order, or give one to a crystal that really has none."], "caution": "Some of these results are doubtful; see the notes after them.", "values": {"electron_mass_mₑ": 24, "electron_masses_by_direction_mₑ": {"at 15° from the normal to the bc plane": 17, "along b": 18, "at 15° from c": "over 50"}, "electron_density_of_states_mass_mₑ": 14, "effective_density_of_conduction_states_at_300_K_per_cm3": 1.4e+21, "conduction_bottom_at": "Γ", "distance_to_the_next_conduction_band_of_its_spin_eV": 0.0, "distance_to_the_conduction_bottom_of_the_other_spin_eV": 0.85, "hole_mass_mₑ": 33, "hole_masses_by_direction_mₑ": {"at 15° from the normal to the ab plane": 24, "at 15° from a": 31, "along b": "over 50"}, "hole_density_of_states_mass_mₑ": 9.6, "effective_density_of_valence_states_at_300_K_per_cm3": 7.4e+20, "valence_top_at": "zone-boundary point k = (0.5, 0.5, 0)", "distance_to_the_next_valence_band_of_its_spin_eV": 0.0, "distance_to_the_valence_top_of_the_other_spin_eV": 0.57}, "structure": {"cell": {"a": 8.663, "b": 16.206, "c": 7.023, "beta": 120.89}, "sites": [["Cs", "4g", 0, 0.3254, 0], ["Hg", "4h", 0, 0.196, 0.5], ["U", "2a", 0, 0, 0], ["Br", "4i", 0.1922, 0, 0.7804], ["Br", "8j", 0.2391, 0.1218, 0.2717]], "relaxed_in": "r²SCAN+rVV10", "starting_structure": "a calculated one from the Alexandria database"}, "ground_state": {"method": "r²SCAN+rVV10", "program": "dft", "energy_above_hull_meV_per_atom": 131, "magnetic_order": "ferromagnetic", "kind_of_order_is_decided_in_this_method": false}, "notes_on_the_results": {"notes": ["The conduction band comes within 0.02 eV of its bottom at the zone-boundary point k = (0.5, 0.5, 0) too.", "Electrons, whose edge lies at Γ: 17.4 mₑ at 15° from the normal to the bc plane, 18.1 along b and 74 at 15° from c, with a harmonic mean of 23.8. Their band comes within 0.02 eV of that edge at the zone-boundary point k = (0.5, 0.5, 0), where the gap counts as direct. Their density-of-states mass, that of one band with both spins which would hold as many carriers as all their valleys do, is 14.3 mₑ. At the edge's own wavevector, the next band of its spin lies 0.10 eV higher. Among the states within 0.1 eV of the edge, that vertical distance falls to zero. The other spin's edge lies about 0.85 eV higher.", "Holes, whose edge lies at the zone-boundary point k = (0.5, 0.5, 0): 24.4 mₑ at 15° from the normal to the ab plane, 30.6 at 15° from a and 56 along b, with a harmonic mean of 32.8. Their density-of-states mass, that of one band with both spins which would hold as many carriers as all their valleys do, is 9.56 mₑ. At the edge's own wavevector, the next band of its spin lies 0.15 eV lower. Among the states within 0.1 eV of the edge, that vertical distance falls to zero. The other spin's edge lies about 0.57 eV lower.", "HSE06 puts the conduction bottom at zone-boundary point k = (0, 1, 0.5), so the electrons' masses may differ from these.", "HSE06 puts the valence top at Γ, so the holes' masses may differ from these.", "The gap of these bands, 1.04 eV, is well under HSE06's, 2.54, so their edges may be other states than the real ones, or have other shapes.", "The remaining notes are on the crystal's structure and ground state.", "The crystal's relaxation moved far from the starting structure.", "The crystal's strongest bonds, judged by their lengths, formed layers before its relaxation, and now form a three-dimensional network.", "The magnetic order is undecided, since the lowest states are too close to rank with confidence. The spins lie 7.0 Å or more apart and hardly couple, so they would be paramagnetic at all but the lowest temperatures."], "on_the_method": {"known_error": "We have no test on magnets or on bands as narrow as its electrons' and holes', whose masses depend strongly on the functional, and whose real carriers often hop as small polarons."}}, "run_times": {"this_property": ["r²SCAN+rVV10 single point with band energies, 4 runs (11 atoms, 96 k-points, spin-polarised): from 27 s (bands at 47 k-points) to 54 s (bands at 320 k-points) on 16 vCPUs (Intel Xeon), summing to 2.7 min.", "BoltzTraP2, band interpolation and Boltzmann transport (11 atoms, 5 bands, 186 irreducible k-points): 4 s on 4 vCPUs (Intel Xeon).", "Together these used 43 vCPU-minutes."]}}